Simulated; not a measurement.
{"formula": "Ga7AlP8", "space_group": "F-43m", "property": "vacancy", "of": {"defect": "Al vacancy", "charge": 0}, "method": {"name": "r²SCAN supercell, relaxed in a fixed cell", "program": "our DFT code", "known_error": "In 25 pure metals the vacancy's energy was 0.3 eV from the measured one on average and up to 1.1 eV off, and five vacancies other than O's in compounds with a gap were 0.2 to 1.1 eV too low; no alloy or metallic compound was checked, and of magnetic compounds only two oxides, whose O vacancies were 0.3 and 0.9 eV too high."}, "notes": ["It is in a supercell of 64 atoms that repeats every 10.9 Å.", "In the compound the chemical potential of Al is at most its element's, and wherever it is lower, the vacancy costs less by as much.", "Only the neutral defect was calculated, though in a crystal with a gap a charged one may cost less.", "The remaining notes are on the crystal's structure and ground state.", "The gap in r²SCAN is typically 20 to 30% too narrow, by our tests."], "caution": "Some of these results are doubtful; see the notes after them.", "values": {"formation_energy_with_its_atom_put_in_its_element_eV": 5.33, "the_same_with_no_atom_moved_eV": 5.51, "element_as": "fcc Al (space group Fm-3m)", "change_of_net_moment_muB": null, "is_lower_by_another_search": true}, "structure": {"cell": {"a": 10.912}, "sites": [["Ga", "4a", 0, 0, 0], ["Ga", "24g", 0.0001, 0.25, 0.25], ["Al", "4b", 0.5, 0.5, 0.5], ["P", "16e", 0.375, 0.375, 0.375], ["P", "16e", 0.875, 0.875, 0.875]], "relaxed_in": "r²SCAN", "starting_structure": "an ordered model of a disordered alloy, made by putting other elements into a structure from the Materials Project or the Crystallography Open Database and relaxing it with the learned potential PET-OMat"}, "ground_state": {"method": "r²SCAN", "program": "our DFT code", "energy_above_hull_meV_per_atom": 2, "magnetic_order": "none"}, "notes_on_the_results": {"notes": ["The energy with no atom moved is rough, since it adds the gain by relaxing as found on the relaxation's coarser k-points.", "Relaxing moves the nearest atoms: 4 P by 0.14 Å inwards.", "It has a moment of 2.18 μB. This cell's electrons don't divide between the spins in whole numbers, as a lone defect's would, so its moment is unsure. The crystal's gap in r²SCAN is 1.86 eV, and the vacancy leaves 3.0 empty states about 0.2 eV above the valence band.", "The final run's finer k-points raised the vacancy's energy by 0.25 eV, which is included. A learned potential (PET-OMat) gave DFT its first guess, and found no other low minimum by pushing the atoms around this vacancy. A further starting structure for DFT had a new bond between two of the vacancy's anions. That gave no clearly lower form.", "Our separate study of its charges, by VASP in the same functional, gave the neutral vacancy 5.00 eV against its element. So a lower form may have been missed here, though that study's supercell and single k-point may account for a few tenths of an eV."]}, "run_times": {"this_property": ["The learned potential PET-OMat, relaxations of a supercell with a vacancy (63 atoms, 1 defect position): 23 s on 16 vCPUs (AMD EPYC).", "Our DFT code, r²SCAN relaxation in a fixed cell, 5 runs (4 k-points): from 14 s (63 atoms, 5 steps) to 34 s (63 atoms, spin-polarised, 4 steps) on 16 vCPUs (AMD EPYC), summing to 1.9 min.", "Our DFT code, r²SCAN single point, 5 runs: from 8 s (16 atoms, 16 k-points) to 47 s (63 atoms, 4 k-points, spin-polarised) on 4 vCPUs (AMD EPYC), summing to 2.6 min.", "Our DFT code, r²SCAN single point, 5 runs (63 atoms, spin-polarised): from 22 s (4 k-points) to 38 s (3×3×3 k-mesh) on 16 vCPUs (AMD EPYC), summing to 2.2 min.", "Together these used 83 vCPU-minutes.", "Its runs, timed or not, include those on the perfect crystal, but not any shared ones behind its element's energy."]}}